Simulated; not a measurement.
{"material": "amorphous Nb₆₁Zr₃₉ oxide", "family": "optical oxide films and glasses", "design": {"base": "Nb", "second": "Zr", "second_percent": 39, "third": null, "third_percent": 0, "fourth": null, "fourth_percent": 0}, "nominal_atomic_percent": {"Nb": 18.46, "O": 69.74, "Zr": 11.8}, "method": "One cell of this glass, which learned potentials quenched from the melt and DFT then relaxed. One cell's values scatter about the glass's. Springs kept the hot anions from pairing. So fast a quench leaves more disorder than a real glass has, and the composition may really crystallise or unmix. VASP then calculated the cells in r²SCAN+rVV10 at one k-point, without spin. A cell counts as relaxed if no force is over 0.15 eV/Å. A learned potential proposes how the ions follow a strain or a field, and directions in which it slides are pinned. That can leave one cell's modulus a fifth too high. The moduli are Voigt's averages, an upper bound. Neighbours are counted within 1.32 times the cation's usual distance to its three nearest anions, and their means are over the cations. The mean bond length averages each kind of bond's median. The formation energy is from the elements' crystals and molecules, whose runs had their own cutoff and k-meshes, with no correction. The electrons' responses are plain r²SCAN's. The spectrum is of independent electrons on a finer mesh, with the empty bands raised by HSE06's shift. Tauc's line is fitted where α is 30,000 to 200,000 per cm, and no gap is given where it ends well below the cells' lowest transitions. The index is at 633 nm, from ε∞ in a finite field, with that spectrum's dispersion.", "check_against_measurements": {"summary": "Against measurements on dense films and bulk glasses of oxides and oxynitrides, this method's mean error, and its root-mean-square error in a change, were: density 1% low and 5% (45 cases); Young's modulus 18% low and 21% (29 cases); index 1% high and 3% (34 cases); dielectric constant κ 3% low and 37% (76 cases); Tauc gap 13% low and 23% (31 cases, and 1 with no value). Over amorphous materials of all sorts, they were 1% high and 2% for 50 bond lengths, and 1% high and 13% for 53 coordination numbers. No formation energy or thermal conductivity was compared.", "properties": {"density": {"bar": "met", "least_change_taken_as_resolved": "12%"}, "Young's modulus": {"bar": "missed, with an error in a change of 21% (23% among films), against a bar of 11% and 64% for predicting no change", "least_change_taken_as_resolved": "26%"}, "refractive index": {"bar": "missed, with an error in a change of 4.1% among films, against a bar of 3.5% and 19% for predicting no change", "least_change_taken_as_resolved": "7%"}, "dielectric constant κ": {"bar": "missed, with an error in a change of 37% (45% among films), against a bar of 15% and 90% for predicting no change", "least_change_taken_as_resolved": "57%"}, "Tauc gap": {"bar": "missed, with an error in a change of 23%, against a bar of 9% and 39% for predicting no change", "least_change_taken_as_resolved": "26%"}, "mean bond length": {"bar": "missed, with an error in a change of 2.7% among films, against a bar of 2% and 22% for predicting no change", "least_change_taken_as_resolved": "4%"}, "mean coordination number": {"bar": "missed, with an error in a change of 13% (15% among films), against a bar of 10% and 69% for predicting no change", "least_change_taken_as_resolved": "17%"}}}, "known_limit": "In the comparison with measurements, five of nine films with much La or Zr had a calculated κ of 1.6 to 1.8 times the measured one, though two of LaLuO₃ had a third too little. So a rise in κ that comes from adding either may not be real.", "atoms_in_the_cell": {"Nb": 18, "O": 67, "Zr": 11}, "density_g_per_cm3": 4.894, "youngs_modulus_gpa": 103.268, "mean_coordination": 5.931, "mean_bond_length_angstrom": 2.036, "formation_energy_ev_per_atom": -3.139, "static_dielectric_constant": 24.575, "refractive_index": 2.208, "tauc_gap_ev": 4.224, "bulk_modulus_gpa": 89.091, "shear_modulus_gpa": 39.512, "electronic_dielectric_constant": 4.644, "hse06_gap_between_levels_at_gamma_ev": 4.273, "failures": [], "structure_from_the_learned_potential": {"cubic_cell_side_angstrom": 10.858, "positions_angstrom": {"Nb": [[10.242, 5.017, 8.403], [1.723, 10.823, 10.856], [7.07, 2.791, 9.0], [1.459, 9.592, 6.289], [7.65, 0.063, 5.308], [0.228, 10.223, 2.757], [7.721, 8.418, 10.424], [1.407, 1.921, 5.297], [2.506, 6.704, 8.212], [1.274, 4.682, 2.176], [8.226, 4.975, 4.263], [7.127, 5.827, 7.846], [7.606, 0.293, 1.56], [3.679, 8.807, 3.319], [6.216, 3.056, 5.728], [3.852, 6.621, 0.219], [4.95, 6.439, 4.983], [4.731, 0.127, 10.066]], "O": [[6.011, 1.18, 4.991], [2.642, 3.476, 2.298], [8.687, 1.229, 4.423], [10.696, 3.268, 8.336], [5.582, 1.642, 9.281], [10.757, 3.615, 1.581], [0.635, 9.378, 0.745], [4.06, 10.421, 2.636], [6.915, 6.785, 9.432], [7.3, 10.169, 3.165], [6.014, 7.076, 6.703], [9.749, 0.56, 2.165], [6.864, 3.424, 3.974], [4.844, 4.517, 5.285], [8.32, 10.184, 0.116], [9.605, 3.839, 4.577], [1.074, 5.399, 3.898], [4.581, 2.324, 6.695], [5.482, 8.314, 4.043], [7.372, 4.837, 5.988], [6.495, 6.145, 3.74], [8.527, 1.696, 9.271], [0.797, 6.084, 7.591], [2.953, 4.911, 8.788], [7.833, 2.134, 1.707], [4.299, 7.23, 9.234], [6.865, 3.65, 10.628], [7.388, 2.362, 6.984], [3.203, 1.407, 4.45], [8.963, 6.595, 7.43], [7.674, 8.901, 8.272], [0.011, 9.903, 7.605], [10.8, 6.482, 1.912], [9.015, 6.731, 4.173], [5.936, 9.897, 6.252], [5.819, 4.339, 7.94], [5.881, 9.346, 9.976], [10.739, 1.664, 6.331], [4.49, 10.501, 8.128], [7.426, 7.886, 1.347], [2.22, 0.469, 6.672], [1.622, 0.554, 1.871], [1.886, 7.407, 9.885], [10.581, 5.526, 10.089], [0.601, 2.294, 3.705], [1.677, 8.567, 3.138], [3.398, 1.189, 0.219], [0.645, 0.789, 9.627], [3.515, 6.751, 3.968], [5.924, 0.324, 0.786], [5.154, 2.573, 2.133], [2.221, 5.82, 0.894], [2.051, 3.459, 6.145], [8.323, 4.436, 8.554], [3.586, 6.189, 6.611], [8.233, 8.98, 5.232], [5.091, 5.452, 0.88], [9.848, 8.824, 2.966], [2.479, 8.489, 7.36], [8.673, 10.846, 6.899], [0.151, 8.201, 5.686], [0.736, 10.6, 4.543], [3.268, 9.519, 5.128], [3.069, 9.825, 10.105], [3.98, 7.98, 1.422], [9.474, 7.956, 10.061], [8.328, 4.534, 2.373]], "Zr": [[5.654, 8.774, 7.971], [4.331, 0.331, 6.051], [3.662, 4.148, 7.082], [10.14, 1.166, 8.117], [9.546, 2.62, 2.899], [9.259, 8.703, 6.974], [6.437, 3.945, 1.691], [3.489, 1.636, 2.416], [7.515, 8.063, 3.408], [0.269, 7.319, 0.184], [0.206, 7.218, 3.824]]}}, "structure_relaxed_by_dft": {"cubic_cell_side_angstrom": 10.834, "positions_angstrom": {"Nb": [[10.216, 5.0, 8.388], [1.713, 10.795, 0.005], [7.042, 2.793, 8.991], [1.464, 9.583, 6.285], [7.624, 0.075, 5.321], [0.228, 10.207, 2.762], [7.718, 8.408, 10.387], [1.399, 1.924, 5.281], [2.488, 6.696, 8.165], [1.282, 4.672, 2.184], [8.227, 4.97, 4.253], [7.116, 5.813, 7.811], [7.584, 0.298, 1.566], [3.672, 8.777, 3.299], [6.208, 3.032, 5.693], [3.832, 6.611, 0.188], [4.948, 6.403, 4.962], [4.716, 0.123, 10.055]], "O": [[5.981, 1.174, 4.934], [2.647, 3.473, 2.313], [8.666, 1.229, 4.417], [10.672, 3.253, 8.332], [5.554, 1.644, 9.273], [10.741, 3.613, 1.57], [0.622, 9.352, 0.756], [4.045, 10.394, 2.616], [6.887, 6.768, 9.397], [7.271, 10.15, 3.171], [5.99, 7.056, 6.667], [9.72, 0.561, 2.152], [6.869, 3.416, 3.942], [4.83, 4.478, 5.263], [8.285, 10.175, 0.099], [9.598, 3.832, 4.578], [1.078, 5.388, 3.916], [4.578, 2.308, 6.681], [5.469, 8.284, 4.028], [7.348, 4.811, 5.969], [6.481, 6.107, 3.7], [8.495, 1.698, 9.269], [0.779, 6.093, 7.566], [2.963, 4.919, 8.789], [7.805, 2.138, 1.695], [4.294, 7.237, 9.179], [6.85, 3.665, 10.606], [7.371, 2.312, 6.94], [3.197, 1.406, 4.444], [8.934, 6.566, 7.403], [7.638, 8.873, 8.258], [0.029, 9.878, 7.608], [10.77, 6.468, 1.926], [9.0, 6.727, 4.191], [5.932, 9.889, 6.249], [5.806, 4.309, 7.919], [5.867, 9.311, 9.974], [10.714, 1.657, 6.318], [4.471, 10.472, 8.123], [7.442, 7.861, 1.34], [2.222, 0.48, 6.667], [1.611, 0.549, 1.874], [1.903, 7.385, 9.863], [10.551, 5.503, 10.078], [0.605, 2.291, 3.681], [1.667, 8.555, 3.13], [3.376, 1.191, 0.215], [0.644, 0.795, 9.609], [3.499, 6.721, 3.962], [5.899, 0.319, 0.805], [5.152, 2.578, 2.125], [2.199, 5.81, 0.885], [2.045, 3.461, 6.134], [8.3, 4.411, 8.518], [3.566, 6.164, 6.578], [8.217, 8.974, 5.237], [5.067, 5.442, 0.86], [9.813, 8.815, 2.974], [2.518, 8.488, 7.342], [8.664, 10.806, 6.914], [0.158, 8.198, 5.682], [0.74, 10.588, 4.551], [3.257, 9.497, 5.103], [3.065, 9.788, 10.1], [3.964, 7.952, 1.418], [9.477, 7.955, 9.999], [8.342, 4.537, 2.368]], "Zr": [[5.606, 8.735, 7.977], [4.324, 0.332, 6.032], [3.662, 4.126, 7.082], [10.109, 1.165, 8.113], [9.523, 2.62, 2.876], [9.244, 8.693, 6.982], [6.422, 3.969, 1.699], [3.492, 1.633, 2.408], [7.514, 8.059, 3.397], [0.279, 7.295, 0.187], [0.211, 7.194, 3.832]]}}, "run_times": ["melt and quench on the learned potential PET-MAD-S 1.6 (with VASP's single points, to correct its pressure), 6 runs (96 to 99 atoms): 4,766 to 8,952 s each on 4 vCPUs (AMD EPYC).", "r²SCAN+rVV10 relaxation in VASP, 6 runs (96 to 99 atoms): 384 to 1,068 s each on 16 vCPUs (AMD EPYC, Intel Xeon).", "r²SCAN response to a field in VASP, 4 runs (96 to 99 atoms): 1,872 to 4,065 s each on 16 vCPUs (AMD EPYC, Intel Xeon).", "r²SCAN+rVV10 force constants in VASP, 4 runs (96 to 99 atoms): 506 to 781 s each on 16 vCPUs (AMD EPYC).", "r²SCAN+rVV10 elastic constants in VASP, 6 runs (96 to 99 atoms): 842 to 1,582 s each on 16 vCPUs (AMD EPYC, Intel Xeon).", "HSE06 levels in VASP, 4 runs (96 to 99 atoms): 172 to 294 s each on 16 vCPUs (AMD EPYC, Intel Xeon).", "r²SCAN optical spectrum in VASP, 4 runs (96 to 99 atoms): 687 to 1,257 s each on 16 vCPUs (AMD EPYC, Intel Xeon)."]}